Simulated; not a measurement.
{"formula": "Nb3W2Mo2", "space_group": "R-3m", "property": "Bader charges", "method": {"name": "r²SCAN, with Bader's analysis of the density", "program": "our DFT code", "known_error": "In our tests on over 100 crystals, our DFT code's and VASP's mean charges of an element differed by 0.01 e in the median, and by about 0.3 e at most, in perchlorates, where our DFT code's match a calculation with all the electrons."}, "notes": ["Sites are numbered by element in the order of the structure's list, and are given only where an element's atoms differ by 0.05 e or more.", "A Bader charge is not an oxidation state: in a salt it's usually smaller, and in an alloy it also counts how the atoms share the space.", "Our own script averages the atoms' charges, and gives any maximum of the density on a bond between two like atoms of a non-metal or metalloid to those atoms.", "Electrons between the atoms, as in an electride, count as an atom's unless the density has a maximum there.", "The values leave out spin–orbit coupling."], "values": {"mean_charges_e": {"Nb": 0.55, "W": -0.54, "Mo": -0.28}, "charges_of_unlike_sites_e": {"Nb1": 0.64, "Nb2": 0.5}, "mean_basin_volumes_Å3": {"Nb": 14.8, "W": 18.9, "Mo": 16.9}}, "structure": {"cell": {"a": 4.536, "c": 19.502}, "sites": [["Nb", "3a", 0, 0, 0], ["Nb", "6c", 0, 0, 0.1441], ["W", "6c", 0, 0, 0.427], ["Mo", "6c", 0, 0, 0.2859]], "relaxed_in": "r²SCAN", "starting_structure": "a calculated one from the Alexandria database"}, "ground_state": {"method": "r²SCAN", "program": "our DFT code", "energy_above_hull_meV_per_atom": 15, "magnetic_order": "none"}, "run_times": {"this_property": ["Our DFT code, r²SCAN single point with Bader charges (7 atoms, 864 k-points): 20 s on 4 vCPUs (AMD EPYC)."]}}